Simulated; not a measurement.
{"formula": "Ba3Mn3N5", "space_group": "P-1", "property": "band gap and magnetic moments under pressure", "method": {"name": "r²SCAN, from cells of slightly less and more volume with the shape and atoms relaxed, at 0 K", "program": "dft", "known_error": "In our tests of r²SCAN on nine mostly stiff crystals without moments, the gap's dE/d ln V was on average 1.0 eV from the measured one and its dE/dP 7 meV per GPa, though a soft crystal's error per GPa can be many times that, and those tests say nothing of a magnet's slopes."}, "notes": ["The remaining notes are on the crystal's structure and ground state.", "r²SCAN can choose the wrong magnetic order, or give one to a crystal that really has none."], "caution": "Some of these results are doubtful; see the notes after them.", "values": {"gap_slope_with_pressure_meV_per_GPa": -5.1, "gap_slope_with_log_volume_eV": 0.37, "least_direct_gap_slope_with_log_volume_eV": 2.12, "log_moment_slope_with_log_volume": 0.8, "hydrostatic_bulk_modulus_GPa": 72.8}, "structure": {"cell": {"a": 5.923, "b": 8.029, "c": 8.866, "alpha": 103.99, "beta": 105.7, "gamma": 102.61}, "sites": [["Ba", "2i", 0.1714, 0.3678, 0.3833], ["Ba", "2i", 0.2041, 0.2246, 0.733], ["Ba", "2i", 0.2548, 0.9189, 0.1104], ["Mn", "2i", 0.2024, 0.4885, 0.0905], ["Mn", "2i", 0.4001, 0.8392, 0.4876], ["Mn", "2i", 0.415, 0.6758, 0.8258], ["N", "2i", 0.1752, 0.5759, 0.8959], ["N", "2i", 0.2604, 0.2447, 0.0562], ["N", "2i", 0.2751, 0.0213, 0.4424], ["N", "2i", 0.3477, 0.6689, 0.3079], ["N", "2i", 0.3338, 0.7467, 0.6486]], "relaxed_in": "r²SCAN", "starting_structure": "a calculated one from the Alexandria database"}, "ground_state": {"method": "r²SCAN", "program": "dft", "energy_above_hull_meV_per_atom": 62, "band_gap_eV": 0.23, "magnetic_order": "antiferromagnetic"}, "notes_on_the_results": {"notes": ["With 1% less and more volume (steps of 0.01 in ln V), and the shape and atoms relaxed, in the same magnetic order, the pressure changes by +0.75 and −0.71 GPa, which is a bulk modulus of 72.8 GPa. Each 1% of volume changes a by 0.47%, b by 0.39% and c by 0.23%, and the angles too.", "The r²SCAN gap changes by −4 meV when squeezed and by +4 meV when stretched, so dE/d ln V is 0.37 eV and dE/dP is −5.1 meV per GPa.", "The least direct gap changes by −21 meV when squeezed and by +21 meV when stretched, so its dE/d ln V is 2.12 eV and its dE/dP is −29.1 meV per GPa.", "The integral of the spin density's size, which is 0.78 μB per atom, changes by −0.81% when squeezed and by +0.79% when stretched, so d ln m/d ln V is 0.80.", "A slope of under 1 eV in the volume is within the method's error, so even its sign is unsure.", "The remaining notes are on the crystal's structure and ground state.", "Calculated moments can open a gap as narrow as this crystal's in one that is really a metal, as r²SCAN's do in TaSe₂, though a real gap may also be wider."]}, "run_times": {"this_property": ["r²SCAN relaxation in a fixed cell, 11 runs (44 atoms, 60 k-points, spin-polarised): from 76 s (2 steps) to 3.8 min (6 steps) on 16 vCPUs (AMD EPYC), summing to 32 min.", "r²SCAN single point with band energies, 3 runs (44 atoms, 60 k-points, spin-polarised): from 2.3 min (bands at 127 k-points) to 2.5 min (bands at 119 k-points) on 16 vCPUs (AMD EPYC), summing to 7.3 min.", "Together these used 10 vCPU-hours."]}}